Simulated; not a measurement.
{"formula": "Sr2ZnSi2O7", "space_group": "P-42_1m", "property": "point defect", "of": {"defect": "Al on Si's site"}, "method": {"name": "HSE06 supercell at one k-point, with the atoms held where r²SCAN left them after a search in PBEsol, and corrected for its size", "program": "VASP 6.6.1, with our DFT code for the band gap and the permittivities, and pydefect 0.10.1 for the correction", "known_error": "Only two deep acceptors' levels were checked, which were 0.06 and 0.13 eV deeper than measured; it binds localised holes less deeply than our study in r²SCAN, by up to 2 eV in the widest gaps."}, "notes": ["Charges from +3 to −1 were calculated, in a supercell of 48 atoms whose images lie 9.5 Å apart. There, at one mean-value k-point, away from Γ, VASP relaxed 17 defect structures with PBEsol, and then, with r²SCAN, the best at each charge that the defect held. A relaxation stops, often at its first step in the second functional, once it is predicted to gain under 4 meV more in the first or 8 meV in the second, and that gain is counted. One that runs out of steps may have up to 50 meV left. The size correction (after Kumagai and Oba) uses a static permittivity of 6.9 to 8.8 by axis.", "This Al has no valence electron left to give once the defect's charge is −1, so at +1 the further holes are on the host's atoms. Only the nearest neighbours are listed, so longer bonds may be left out.", "The remaining notes are on the crystal's structure and ground state.", "The gap in r²SCAN is typically 20 to 30% too narrow, by our tests."], "caution": "Some of these results are doubtful; see the notes after them.", "values": {"host_band_gap_eV": 5.81, "stable_charges": [1, 0, -1], "further_charges_may_be_stable": true, "transition_levels": [{"charges": "+1/0", "above_valence_band_eV": 0.61, "below_conduction_band_eV": 5.2}, {"charges": "0/-1", "above_valence_band_eV": 0.94, "below_conduction_band_eV": 4.87}]}, "structure": {"cell": {"a": 8.002, "c": 5.169}, "sites": [["Sr", "4e", 0.1655, 0.6655, 0.4931], ["Zn", "2a", 0, 0, 0], ["Si", "4e", 0.3613, 0.8613, 0.0529], ["O", "2c", 0, 0.5, 0.8393], ["O", "4e", 0.3603, 0.8603, 0.7432], ["O", "8f", 0.0799, 0.1903, 0.8012]], "relaxed_in": "r²SCAN", "starting_structure": "a calculated one from the Materials Project"}, "ground_state": {"method": "r²SCAN", "program": "our DFT code", "energy_above_hull_meV_per_atom": 0, "magnetic_order": "none"}, "notes_on_the_results": {"notes": ["VASP then ran HSE06 on four of the defect's structures and on the perfect cell, with the atoms held. Those are the states that were stable in r²SCAN or might become so, and the hybrid hasn't tested any other charge. The valence-band top is the perfect cell's highest level, moved by r²SCAN's step from its k-point to the true top, and the gap of 5.8 eV is HSE06's by our DFT code.", "As the Fermi level rises through the gap, the defect's charge goes from +1 to 0, then −1. (+1/0) lies 0.61 eV above the valence-band top and 5.20 eV below the conduction-band bottom. (0/−1) lies 0.94 eV above the valence-band top and 4.87 eV below the conduction-band bottom.", "Counting from the valence-band top, the study from r²SCAN's energies, in the same gap, has (0/−1) at 1.59 eV. That study's energy at a charge of 0 isn't plain r²SCAN's, whose self-interaction tends to spread a carrier. The trapped hole's energy is taken from its orbital, as calculated in the same structure without that carrier.", "At a charge of −1, it has 4 O at 1.72 to 1.76 Å, where Si had 4 O at 1.60 to 1.67 Å. At a charge of 0, with one unpaired electron and 84% of the atoms' spin on one O, it has 4 O at 1.72 to 1.78 Å, where Si had 4 O at 1.60 to 1.67 Å. At a charge of +1, it has 5 O at 1.73 to 1.98 Å, where Si had 4 O at 1.60 to 1.67 Å, and lies 0.8 Å off the site, and 2 O atoms have moved 1.0 Å off their sites, and two O have formed a bond of 1.53 Å.", "With self-interaction taken out, the study in r²SCAN traps a hole 1.59 eV from the valence-band top, at a charge of 0. Methods can differ by half an eV or more on such a carrier, even on one structure.", "No starting structure put a second hole into the first one's distortion, so a state with two may lie lower than any here, which would deepen its level or add one.", "In the study in r²SCAN, the last hole at a charge of +1 is bound hardly more deeply, if at all, than one that traps itself in the perfect crystal, which gains 0.59 eV with its self-interaction avoided. So it may belong or pass to the host, and that charge may not be stable. HSE06 often makes so wide a gap too narrow, by a few tenths of an eV or, in the widest, by over 2 eV, so levels may lie further from one edge or both than is given, and one just inside the true gap may be missed."]}, "run_times": {"this_property": ["Our DFT code, r²SCAN single point (24 atoms, 24 k-points): 7 s on 4 vCPUs (AMD EPYC 9R45).", "Our DFT code, HSE06 single point (24 atoms, 16 k-points): 37 s on 16 vCPUs (Intel Xeon).", "Our DFT code, r²SCAN single point with band energies (24 atoms, 54 k-points, bands at 4 k-points): 20 s on 4 vCPUs (Intel Xeon).", "Our DFT code, r²SCAN DFPT Γ-point phonons, permittivity and Born charges with their ground state (24 atoms, 24 k-points, further k-points of its own for the field's response): 2.5 min on 4 vCPUs (Intel Xeon 6975P-C).", "pydefect, finite-size charge corrections, 26 runs: 2 to 4 s each on 4 vCPUs (AMD EPYC), summing to 59 s.", "Its runs, timed or not, include those on the perfect crystal, and the semilocal search for the defect's structures."]}}